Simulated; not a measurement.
{"formula": "Mg2SnBi", "space_group": "P4/mmm", "property": "electric field gradients and quadrupole couplings", "method": {"name": "r²SCAN+rVV10", "program": "dft", "known_error": "In our tests on 74 crystals, 83 quadrupole couplings of various elements lay typically 10% from the measured ones, and within 25% four times in five, though small ones can be far off."}, "notes": ["The gradients are for atoms at rest. Vzz is the tensor's principal value of largest size. A coupling is the size of eQVzz/h, for the isotope's tabulated quadrupole moment Q (Stone, IAEA, INDC(NDS)-0833, 2021, and for Bi arXiv:2503.19488). The gradients are calculated with harder PAW data than usual, which can change the gradients at elements other than Bi by about a tenth.", "Spin–orbit coupling is left out, which can move the gradients at and beside Sn and Bi. In our tests it moved some heavy elements' by next to nothing, and Bi's in Bi₂Se₃ by over half."], "caution": "Some of these results are doubtful; see the notes after them.", "structure": {"cell": {"a": 4.868, "c": 4.175}, "sites": [["Mg", "2e", 0, 0.5, 0.5], ["Sn", "1a", 0, 0, 0], ["Bi", "1c", 0.5, 0.5, 0]], "relaxed_in": "r²SCAN+rVV10", "starting_structure": "a calculated one from the Alexandria database"}, "values": {"sites": {"Mg": {"Vzz_1e21_V_per_m2": 0.2, "asymmetry": 0.33, "isotope": "25Mg", "quadrupole_coupling_size_MHz": 0.941, "highest_NQR_line_MHz": 0.276}, "Sn": {"Vzz_1e21_V_per_m2": -9.1, "asymmetry": 0.0}, "Bi": {"Vzz_1e21_V_per_m2": -38.8, "asymmetry": 0.0, "Vzz_axis": "along c", "isotope": "209Bi", "quadrupole_coupling_size_MHz": 396, "highest_NQR_line_MHz": 66.0}}}, "ground_state": {"method": "r²SCAN+rVV10", "program": "dft", "energy_above_hull_meV_per_atom": 161, "magnetic_order": "none"}, "notes_on_the_results": {"notes": ["By Löwdin's projections, Bi's p orbital along the axis of Vzz holds 1.54 electrons, and the two across it 1.23 each on average. These counts move charge from anions to cations, so they compare only between sites with like neighbours, and to about 0.03 electron. In our tests such counts followed large changes of a gradient, but not always those of about 10%.", "At Mg and Sn, a coarser mesh of k-points may change the gradient by up to a quarter, or by 0.04 × 10²¹ V/m² where it is small."]}, "run_times": {"this_property": ["r²SCAN+rVV10 single point with electric field gradients, 2 runs (4 atoms, 800 eV cutoff): 18 s (4,056 k-points) and 29 s (9,728 k-points) on 16 vCPUs (AMD EPYC).", "r²SCAN+rVV10 single point (4 atoms, 2,178 k-points): 18 s on 4 vCPUs (AMD EPYC).", "Together these used 14 vCPU-minutes."]}}